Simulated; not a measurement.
{"material": "amorphous SiO₂/largely crystalline HfO₂ with an oxide layer of 50% Be and 50% Zr", "family": "dipole layers between amorphous silica and largely crystalline hafnia", "design": {"dopant": "Zr", "codopant": "Be", "share": 50}, "added_cations_1e14_per_cm2": {"Be": 3.63, "Zr": 3.63}, "method": "Learned potentials made this structure. NEP89 quenched the two films, and PET-MAD relaxed them, and then, with every mass set to 25 u, melted the middle of the stack at 5000 K, held it at 3200 K for 4.5 ps, cooled it to 1400 K in 9 ps and then to 100 K, and relaxed it. r²SCAN at 500 eV (PAW, Γ point, dipole correction) then relaxed it for up to 12 steps, towards 0.12 eV/Å. Atoms tagged 0 stayed where the potentials put them, and those tagged 2 moved as one body. The undoped stacks' and crystalline oxides' values were calculated beforehand in the DFT code, with the same PAW files. A threshold shift is the vacuum step of a blank, which is the same stack with a layer of HfO₂, less this stack's.", "check_against_measurements": "This method missed its check: for six elements, differences between mean shifts were 0.32 V off, where 0.25 was allowed and predicting no change gives 0.44. That supports a large change's direction, and not its size. The other quantities are unchecked. No measured shift was compared for Be. No measured shift was compared for Zr.", "limits": "There is no silicon channel, gate metal or fixed charge, and the layer was put at the interface by hand. The potentials have no explicit long-range electrostatics. PET-MAD's energies favour large dipoles more than r²SCAN's do, so it probably exaggerates differences between layers. The slab's free faces can set its gap. The melt's height is fixed by an assumed volume for each oxide, which the added thickness mostly repeats.", "note": "This is one small glass. Its step scatters from glass to glass by 0.6 to 1.2 V, depending on the layer, so only the mean of many is a prediction. A state's shares are as the DFT code divides it among the atoms, and another division would give other shares.", "zero_of_the_shifts": "The blank only adds HfO₂ to HfO₂, which should shift nothing, yet its vacuum step lies 0.26 ± 0.05 V from that of the stack with no layer, for an unknown cause. So the zero of these shifts is unsure by about that much, and those from the blank were mostly more negative than the measured ones.", "threshold_shift_of_all_cells_V": {"mean": 0.034, "standard_error": 0.067, "cells": 128, "mean_from_the_stack_with_no_layer": 0.299}, "r2SCAN": {"vacuum_step_hafnia_less_silica_eV": -0.29, "slab_gap_eV": 4.035, "highest_filled_state_shares": {"O": 0.95, "Si": 0.0, "Hf": 0.05, "Zr": 0.0, "Be": 0.0}, "lowest_empty_state_shares": {"O": 0.31, "Si": 0.01, "Hf": 0.08, "Zr": 0.58, "Be": 0.02}, "threshold_shift_V": -0.708, "largest_force_left_eV_per_angstrom": 0.083, "dopants": {"Be": {"effective_coordination_number": 2.98, "oxygen_bond_angstrom": 1.549, "share_of_its_oxygens_on_Si": 0.27, "share_of_its_oxygens_on_Hf": 0.45}, "Zr": {"effective_coordination_number": 4.74, "oxygen_bond_angstrom": 2.067, "share_of_its_oxygens_on_Si": 0.19, "share_of_its_oxygens_on_Hf": 0.56}}, "Si_O_Si_bridges": 44, "oxygens_on_one_Si": 8, "O_O_bonds": 0}, "structure_from_the_learned_potentials": {"cell_angstrom": [10.5, 10.5, 29.0], "elements": "O O Si Si Si Si O Si O O O Si O O O O O O O O Si Si Si Si O O O O O O O Si O O O O O O Si O Si O O O Si Si Si Si O O Si Si Si O O O Si O O O O O O Si Si Si O O O O O O Hf O O O Hf O Hf O O Hf Hf O Hf O O O O Hf O Hf Hf O O O O O O O O O O O O O O O O Hf O O Hf Hf O Hf O O O O Hf Hf Hf O Hf Hf Hf Hf O O O O O O Hf O O O O Hf Hf O O Hf Zr Be Be O O Be O O O Zr Be O O Zr O O Zr O O O", "tags": "01000011111001110101001001000010001001101101101111101111101100010011000011211122222122212221112211222121211111121222211212121221121122211211212111111111111111111111", "positions_angstrom": [[1.488, 1.186, 7.157], [3.984, 1.183, 10.512], [5.208, 3.607, 6.501], [2.001, 6.512, 8.722], [0.108, 1.765, 7.851], [2.524, 10.424, 6.931], [0.235, 3.682, 11.318], [8.121, 0.958, 12.184], [5.849, 4.301, 12.939], [5.631, 9.27, 13.278], [2.877, 0.67, 15.879], [10.142, 4.735, 8.151], [2.964, 9.984, 8.45], [9.453, 8.683, 10.542], [4.574, 8.973, 9.824], [9.65, 1.395, 11.932], [0.076, 7.246, 5.357], [9.238, 7.918, 13.038], [6.92, 10.474, 6.37], [8.737, 5.705, 14.585], [5.449, 0.636, 6.703], [6.545, 5.991, 6.643], [4.358, 4.015, 13.516], [3.738, 6.014, 6.366], [5.057, 3.62, 8.117], [6.355, 3.81, 10.324], [7.717, 6.801, 5.887], [5.443, 2.107, 6.024], [2.614, 6.814, 5.533], [1.752, 9.341, 5.999], [2.587, 7.102, 10.12], [5.653, 4.68, 9.181], [9.348, 0.839, 7.342], [1.266, 7.563, 7.726], [6.857, 8.238, 10.916], [9.539, 5.99, 7.331], [3.376, 6.123, 7.951], [4.478, 7.453, 11.854], [9.583, 4.767, 10.979], [9.103, 8.836, 6.472], [5.978, 8.06, 12.32], [0.177, 1.731, 9.466], [10.342, 3.314, 7.371], [9.71, 4.262, 16.294], [6.88, 3.742, 11.861], [9.23, 7.217, 6.287], [3.249, 1.654, 11.924], [8.163, 7.026, 13.903], [4.811, 5.871, 9.999], [9.16, 4.519, 9.426], [0.303, 2.082, 11.049], [4.172, 0.146, 9.328], [4.238, 7.411, 10.221], [8.285, 4.551, 11.911], [10.18, 6.242, 11.202], [4.387, 5.877, 17.78], [10.163, 7.795, 11.699], [7.96, 9.428, 8.567], [1.687, 1.523, 11.59], [7.668, 0.13, 10.888], [6.523, 4.466, 6.075], [3.907, 4.44, 5.938], [3.986, 0.092, 6.184], [7.954, 9.212, 10.18], [1.427, 7.761, 6.109], [8.323, 10.082, 7.14], [3.599, 3.204, 12.284], [3.771, 5.509, 13.858], [5.176, 6.732, 6.176], [1.083, 5.178, 8.762], [6.45, 5.825, 8.293], [5.37, 0.556, 8.323], [7.529, 7.247, 19.368], [5.853, 0.468, 20.05], [7.592, 4.315, 21.82], [9.368, 5.671, 20.01], [4.075, 7.001, 19.484], [9.228, 0.578, 19.928], [7.593, 8.096, 23.199], [0.597, 6.849, 21.618], [4.093, 4.32, 21.83], [5.843, 5.431, 22.104], [4.091, 8.099, 23.205], [7.527, 5.724, 18.04], [5.843, 0.187, 22.112], [0.593, 4.32, 21.83], [9.342, 1.55, 23.592], [2.243, 4.647, 16.15], [2.342, 1.555, 23.599], [4.092, 2.851, 23.223], [5.843, 1.552, 23.59], [9.332, 4.491, 18.342], [0.622, 1.284, 19.444], [2.359, 8.153, 18.954], [2.343, 9.247, 23.636], [2.342, 3.999, 23.643], [3.596, 8.555, 16.572], [5.77, 5.628, 20.009], [9.339, 3.995, 23.641], [0.595, 9.574, 21.82], [4.085, 1.602, 21.636], [4.455, 0.181, 18.08], [2.341, 6.804, 23.583], [5.74, 2.948, 19.87], [7.591, 1.597, 21.634], [0.462, 5.748, 17.961], [5.834, 6.981, 15.758], [5.733, 8.094, 19.445], [4.585, 3.005, 17.669], [7.441, 1.591, 19.534], [7.12, 0.791, 17.63], [4.08, 6.85, 21.619], [2.465, 6.966, 12.904], [0.594, 8.097, 23.204], [5.845, 9.243, 23.631], [2.343, 0.193, 22.117], [7.593, 9.57, 21.813], [7.689, 3.244, 18.35], [9.067, 10.367, 15.806], [4.091, 9.574, 21.82], [3.066, 2.789, 16.432], [0.592, 2.85, 23.224], [5.933, 4.391, 18.458], [9.344, 6.8, 23.571], [0.756, 6.911, 19.524], [9.342, 5.431, 22.103], [2.342, 5.437, 22.108], [4.19, 1.642, 19.469], [7.617, 8.36, 17.531], [5.846, 3.997, 23.642], [7.701, 3.041, 15.18], [2.454, 0.384, 20.009], [5.841, 6.803, 23.57], [0.594, 1.602, 21.637], [7.592, 2.848, 23.22], [2.391, 5.766, 20.042], [9.54, 8.126, 19.183], [9.341, 9.24, 23.629], [5.741, 0.129, 15.699], [0.513, 5.743, 15.862], [9.344, 0.187, 22.113], [2.303, 1.944, 18.19], [7.591, 6.843, 21.616], [9.577, 9.009, 17.318], [4.118, 9.958, 14.587], [8.621, 9.559, 14.529], [8.558, 4.295, 15.247], [7.121, 2.204, 12.264], [1.146, 8.233, 12.069], [7.015, 7.822, 16.235], [1.123, 6.143, 14.009], [3.233, 8.11, 14.23], [7.942, 8.218, 15.016], [4.002, 6.653, 15.882], [5.753, 0.134, 17.279], [0.564, 10.304, 17.954], [3.619, 0.653, 13.103], [7.516, 1.2, 15.62], [0.108, 7.718, 16.321], [6.81, 6.866, 13.048], [2.623, 9.961, 17.667], [10.33, 2.992, 19.059], [8.036, 0.21, 13.629], [4.285, 3.105, 14.838]]}, "structure_after_r2SCAN": {"cell_angstrom": [10.5, 10.5, 29.0], "elements": "O O Si Si Si Si O Si O O O Si O O O O O O O O Si Si Si Si O O O O O O O Si O O O O O O Si O Si O O O Si Si Si Si O O Si Si Si O O O Si O O O O O O Si Si Si O O O O O O Hf O O O Hf O Hf O O Hf Hf O Hf O O O O Hf O Hf Hf O O O O O O O O O O O O O O O O Hf O O Hf Hf O Hf O O O O Hf Hf Hf O Hf Hf Hf Hf O O O O O O Hf O O O O Hf Hf O O Hf Zr Be Be O O Be O O O Zr Be O O Zr O O Zr O O O", "tags": "01000011111001110101001001000010001001101101101111101111101100010011000011211122222122212221112211222121211111121222211212121221121122211211212111111111111111111111", "positions_angstrom": [[1.488, 1.186, 7.157], [4.015, 1.178, 10.519], [5.208, 3.607, 6.501], [2.001, 6.512, 8.722], [0.108, 1.765, 7.851], [2.524, 10.424, 6.931], [0.288, 3.721, 11.276], [8.18, 1.006, 12.182], [5.908, 4.368, 12.904], [5.68, 9.345, 13.267], [3.029, 0.802, 15.913], [10.142, 4.735, 8.151], [2.964, 9.984, 8.45], [9.51, 8.694, 10.488], [4.589, 8.977, 9.804], [9.703, 1.462, 11.937], [0.076, 7.246, 5.357], [9.294, 7.926, 12.961], [6.92, 10.474, 6.37], [8.791, 5.804, 14.593], [5.449, 0.636, 6.703], [6.545, 5.991, 6.643], [4.423, 4.083, 13.492], [3.738, 6.014, 6.366], [5.057, 3.62, 8.117], [6.393, 3.825, 10.307], [7.717, 6.801, 5.887], [5.443, 2.107, 6.024], [2.614, 6.814, 5.533], [1.752, 9.341, 5.999], [2.609, 7.107, 10.107], [5.653, 4.68, 9.181], [9.348, 0.839, 7.342], [1.266, 7.563, 7.726], [6.894, 8.287, 10.912], [9.539, 5.99, 7.331], [3.376, 6.123, 7.951], [4.525, 7.501, 11.851], [9.626, 4.798, 10.957], [9.103, 8.836, 6.472], [6.022, 8.123, 12.322], [0.2, 1.738, 9.462], [10.342, 3.314, 7.371], [9.844, 4.407, 16.312], [6.932, 3.78, 11.843], [9.23, 7.217, 6.287], [3.3, 1.681, 11.936], [8.229, 7.112, 13.89], [4.824, 5.878, 10.004], [9.16, 4.526, 9.42], [0.356, 2.119, 11.038], [4.172, 0.146, 9.328], [4.254, 7.423, 10.227], [8.336, 4.587, 11.896], [10.246, 6.267, 11.13], [4.552, 6.059, 17.804], [10.232, 7.815, 11.649], [7.96, 9.428, 8.567], [1.739, 1.575, 11.584], [7.758, 0.162, 10.886], [6.523, 4.466, 6.075], [3.907, 4.44, 5.938], [3.986, 0.092, 6.184], [8.007, 9.237, 10.18], [1.427, 7.761, 6.109], [8.323, 10.082, 7.14], [3.668, 3.234, 12.277], [3.833, 5.574, 13.815], [5.176, 6.732, 6.176], [1.083, 5.178, 8.762], [6.45, 5.825, 8.293], [5.37, 0.556, 8.323], [7.709, 7.422, 19.373], [6.032, 0.667, 20.062], [7.779, 4.523, 21.835], [9.55, 5.856, 20.022], [4.27, 7.19, 19.507], [9.401, 0.761, 19.931], [7.78, 8.304, 23.214], [0.784, 7.057, 21.632], [4.279, 4.529, 21.844], [6.03, 5.64, 22.118], [4.278, 8.307, 23.22], [7.702, 5.903, 18.042], [6.03, 0.396, 22.126], [0.779, 4.528, 21.844], [9.529, 1.758, 23.606], [2.409, 4.819, 16.168], [2.528, 1.763, 23.614], [4.279, 3.059, 23.238], [6.03, 1.76, 23.604], [9.504, 4.665, 18.37], [0.792, 1.462, 19.461], [2.543, 8.32, 18.949], [2.53, 9.455, 23.651], [2.529, 4.208, 23.657], [3.783, 8.733, 16.566], [5.96, 5.825, 20.016], [9.526, 4.203, 23.656], [0.782, 9.782, 21.834], [4.272, 1.81, 21.651], [4.62, 0.37, 18.096], [2.528, 7.013, 23.597], [5.9, 3.14, 19.876], [7.778, 1.805, 21.649], [0.633, 5.912, 17.969], [5.983, 7.128, 15.771], [5.918, 8.286, 19.436], [4.744, 3.202, 17.659], [7.615, 1.767, 19.549], [7.258, 0.976, 17.632], [4.267, 7.058, 21.634], [2.53, 7.044, 12.947], [0.781, 8.305, 23.219], [6.031, 9.451, 23.646], [2.529, 0.401, 22.132], [7.779, 9.778, 21.828], [7.865, 3.425, 18.389], [9.189, 10.497, 15.805], [4.278, 9.782, 21.834], [3.211, 2.948, 16.459], [0.779, 3.058, 23.238], [6.105, 4.568, 18.475], [9.53, 7.008, 23.586], [0.943, 7.076, 19.538], [9.529, 5.639, 22.118], [2.529, 5.645, 22.123], [4.362, 1.831, 19.483], [7.798, 8.526, 17.522], [6.032, 4.205, 23.657], [7.839, 3.162, 15.169], [2.634, 0.559, 20.015], [6.028, 7.011, 23.584], [0.781, 1.81, 21.651], [7.779, 3.056, 23.234], [2.577, 5.955, 20.055], [9.732, 8.297, 19.178], [9.528, 9.448, 23.644], [5.874, 0.227, 15.715], [0.65, 5.874, 15.883], [9.531, 0.395, 22.127], [2.467, 2.114, 18.208], [7.778, 7.052, 21.63], [9.762, 9.167, 17.322], [4.215, 10.046, 14.644], [8.705, 9.686, 14.566], [8.684, 4.417, 15.272], [7.163, 2.241, 12.242], [1.212, 8.264, 12.02], [7.178, 7.962, 16.244], [1.169, 6.196, 13.99], [3.291, 8.189, 14.272], [8.068, 8.329, 14.989], [4.156, 6.805, 15.919], [5.911, 0.271, 17.295], [0.739, 10.48, 17.958], [3.65, 0.696, 13.128], [7.631, 1.327, 15.628], [0.263, 7.873, 16.31], [6.852, 6.945, 13.07], [2.791, 10.13, 17.715], [10.516, 3.176, 19.08], [8.114, 0.286, 13.634], [4.394, 3.192, 14.825]]}, "run_times": ["melt and quench of 2 cells with the learned potential PET-MAD, 64 runs (164 atoms): 2,131 to 5,766 s each on 4 vCPUs (AMD EPYC, Intel Xeon).", "r²SCAN relaxation, 128 runs (164 atoms): 101 to 643 s each on 16 vCPUs (AMD EPYC, Intel Xeon).", "HSE06 single point, 4 runs (164 atoms): 531 to 794 s each on 16 vCPUs (AMD EPYC, Intel Xeon)."]}